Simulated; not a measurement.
{"formula": "Na2PtTeO6", "space_group": "P-31c", "property": "relaxed structure and formation energy", "method": {"name": "r²SCAN", "program": "dft", "known_error": "On oxides and halides in our tests, it missed measured formation enthalpies by 0.07 eV per atom and volumes by 1% on average. Its competing phases and elements may have used any of our builds. Put on one zero, their energies agreed within 0.13 meV per atom in nine of ten, but about one magnetic run in fifty ended in another state."}, "notes": ["A learned potential took the relaxation's first steps, and DFT finished it. No distortion of lower symmetry was looked for, except any that an order of spins or orbitals brings, so the crystal may be unstable against one.", "The values with spin–orbit coupling rest on a further run, with no atom moved. All the others leave it out.", "The hull is built from a list of measured and predicted phases of these elements, in the same method. Most of those were relaxed by a learned potential and then loosely by DFT, which in a few left the potential's cell as it was.", "In our tests the cohesive energies of 22 transition metals missed by 0.4 eV per atom on average, and a compound carries its elements' errors in proportion.", "The formation energy is relative to bcc Na, fcc Pt, trigonal Te and O₂ molecules.", "Our list of phases has no other structure of this formula, so none was compared.", "In our tests on compounds of Rh, Ir, Pd, Pt or Au with oxygen or a halogen, the gap in r²SCAN was typically 30 to 50% narrower than HSE06's, which may itself be too wide."], "values": {"formation_energy_eV_per_atom": -1.33, "energy_above_hull_meV_per_atom": 0, "cohesive_energy_eV_per_atom": 4.04, "band_gap_eV": 2.67, "gap_is_direct": false, "least_direct_gap_eV": 2.69, "density_g_per_cm3": 6.16, "volume_Å3_per_atom": 12.53, "magnetic_order": "none", "formation_energy_with_spin_orbit_eV_per_atom": -1.332, "band_gap_with_spin_orbit_eV": 2.58, "least_direct_gap_with_spin_orbit_eV": 2.58, "dimensions_of_bonding": 3, "is_polar": false, "nearest_neighbours_Å": {"Te–O": 1.96, "Pt–O": 2.01, "Na–O": 2.27}, "neighbours": {"Na": "6 O (3 at 2.27 and 3 at 2.55 Å) [NaO₆ octahedron, uneven bonds, angles 70 to 99°]", "Pt": "6 O at 2.01 Å [PtO₆ octahedron, angles 79 to 95°]", "Te": "6 O at 1.96 Å [TeO₆ octahedron, angles 82 to 95°]", "O": "1 Te at 1.96 Å, 1 Pt at 2.01 Å (Te–O–Pt 100°) and 2 Na at 2.27 and 2.55 Å"}, "shortest_distances_of_other_pairs_Å": {"Na–Pt": 2.99, "Na–Na": 3.13}, "lowest_mixture_of_other_formulas": [{"formula": "Na2TeO4", "space_group": "P4_122", "share_of_atoms": 0.7, "formation_energy_eV_per_atom": -1.558, "structure_is_by_analogy": true}, {"formula": "PtO2", "space_group": "Pnnm", "share_of_atoms": 0.3, "formation_energy_eV_per_atom": -0.625, "structure_is_from": "the Materials Project"}], "energy_above_that_mixture_meV_per_atom": -52}, "structure": {"cell": {"a": 5.258, "c": 10.469}, "sites": [["Na", "4f", "1/3", "2/3", 0.5356], ["Pt", "2c", "1/3", "2/3", 0.25], ["Te", "2a", 0, 0, 0.25], ["O", "12i", 0.0337, 0.3251, 0.1462]], "relaxed_in": "r²SCAN", "before_relaxation": {"source": "a guess, made by putting other elements into another crystal's structure, and relaxing or resizing it with learned potentials", "space_group": "P-31c", "cell": {"a": 5.258, "c": 10.5}, "sites": [["Na", "4f", "1/3", "2/3", 0.5347], ["Pt", "2c", "1/3", "2/3", 0.25], ["Te", "2a", 0, 0, 0.25], ["O", "12i", 0.0339, 0.3263, 0.146]]}}, "notes_on_the_results": {"notes": ["Through its 6 O, Na shares a face with 1 Pt, edges with 3 Na, and corners with 3 Pt and 6 Te. Through its 6 O, Pt shares faces with 2 Na, edges with 3 Te, and corners with 6 Na. Through its 6 O, Te shares edges with 3 Pt, and corners with 12 Na.", "The relaxed crystal is itself among the listed phases, one built by analogy with a form of Na₂MnTeO₆.", "No moments survive from a start with parallel spins.", "The band gap is indirect, from M to a point near k = (0.66, −0.33, 0.28). The least direct gap lies at a point near k = (0.66, −0.33, 0.28). Here k is in the reciprocal axes of the conventional cell."]}, "run_times": {"relaxation_and_ground_state": ["The learned potential PET-MAD, first guess at the structure, which DFT may not use (20 atoms): 11 s on 4 vCPUs (AMD EPYC).", "r²SCAN single point, 3 runs (20 atoms): from 12 s (32 k-points) to 27 s (196 k-points) on 4 vCPUs (Intel Xeon), summing to 58 s.", "r²SCAN relaxation (20 atoms, 48 k-points, 6 steps): 30 s on 4 vCPUs (Intel Xeon).", "r²SCAN single point with band energies, 2 runs (20 atoms, 48 k-points): 11 s (bands at 19 k-points) and 14 s (bands at 37 k-points) on 4 vCPUs (AMD EPYC).", "r²SCAN single point with band energies (20 atoms, 48 k-points, bands at 42 k-points): 5 s on 16 vCPUs (AMD EPYC).", "r²SCAN+SOC single point with band energies (20 atoms, 32 k-points, bands at 10 k-points): 9 s on 16 vCPUs (AMD EPYC).", "Together these used 12 vCPU-minutes."]}}